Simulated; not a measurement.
{"formula": "Li2Fe(SO4)2", "space_group": "P2_1/c", "property": "lattice thermal conductivity", "of": {"temperature_K": 300}, "method": {"name": "the phonons' Boltzmann equation with three-phonon, four-phonon and isotope scattering but none by spins, and wave-like tunnelling between branches, on forces from r²SCAN+U", "program": "The DFT code, phono3py 4.13 and FourPhonon 1.3, with our own scripts for the force constants", "known_error": "In our test of r²SCAN near 300 K on 44 crystals that are bonded in three dimensions, it lay typically 13% above single crystals' measured values and 50% above polycrystals', and one in ten was off by a factor of 2. None of those was a metal or a magnet, or held hydrogen."}, "notes": ["The crystal is taken as perfectly ordered, and any mixing of its elements on one kind of site, as in a solid solution, would usually lower the conductivity, and greatly if their masses differ widely.", "The conductivity is a mean over directions, for the perfect lattice as it is at 0 K, whether or not that survives to this temperature.", "The force constants were fitted to the forces in 70 randomly displaced supercells, with Born charges found by perturbation theory with PBEsol+U, on the crystal as relaxed in that, with a U of 3.5 eV on Fe.", "The forces are those of the antiferromagnetic state that was calculated, at 0 K. Heat that the spins carry is left out, and so is their scattering of phonons. That scattering would lower the lattice's part, above all where the spins are disordered. In our test at 300 K, MnF₂, MnO and MnTe, and NiO and Fe₂O₃ with a U, came out at 0.7 to 1.4 times their measured conductivities, but Cr₂O₃ at 3.4 times.", "The strongest bonds set the cubic forces' share, which says little of a loosely held atom.", "The carriers' medians are weighted by the heat that each mode carries, and that of the free path needn't be the product of the other two. These medians follow whichever modes still carry the heat, so more scattering can raise them.", "Branches are counted from the lowest at each wavevector.", "The phonons' mesh has 225 wavevectors, and a listed mode's share of the heat is that of all its equivalent wavevectors together. The modes nearest Γ also stand for the longer waves that the mesh misses, so their shares, and those of the lowest frequencies, depend on the mesh. The four-phonon rates are sampled at random, so the lifetime and share of a mode that is scattered mostly that way can be far off.", "Tunnelling between branches is in the conductivity, and is left out of the shares of the heat and of the medians.", "An element's sites are numbered in the order in which the structure lists them.", "The heat capacity and the diffusivity too are the vibrations' alone.", "Wavevectors q are in the reciprocal axes of the conventional cell.", "The remaining notes are on the crystal's structure and ground state.", "In our tests on oxides, the gap in r²SCAN with a U missed measured ones by 0.5 eV on average, and was about as often too wide as too narrow.", "r²SCAN+U can choose the wrong magnetic order, or give one to a crystal that really has none."], "caution": "Some of these results are doubtful; see the notes after them.", "structure": {"cell": {"a": 5.003, "b": 8.111, "c": 8.898, "beta": 121.82}, "sites": [["Li", "4e", 0.0076, 0.1327, 0.6029], ["Fe", "2a", 0, 0, 0], ["S", "4e", 0.3335, 0.6998, 0.2977], ["O", "4e", 0.1799, 0.5841, 0.1495], ["O", "4e", 0.1947, 0.6318, 0.7403], ["O", "4e", 0.2827, 0.6523, 0.4411], ["O", "4e", 0.3249, 0.205, 0.1329]], "relaxed_in": "r²SCAN+U (U = 2.5 eV on Fe)", "starting_structure": "a calculated one from the Materials Project"}, "values": {"conductivity_W_per_m_K": 2.3, "conductivity_by_axis_W_per_m_K": {"a": 2.6, "b": 2.1, "c": 2.5}, "principal_conductivities_W_per_m_K": [2.1, 2.1, 2.7], "isotopically_pure_conductivity_W_per_m_K": 2.3, "conductivity_in_100_nm_grains_W_per_m_K": 2.0, "conductivity_by_axis_within_one_100_nm_grain_W_per_m_K": {"a": 2.3, "b": 1.8, "c": 2.2}, "frequency_below_which_heat_is_carried_in_100_nm_grains_cm-1": {"50%": 68, "90%": 175}, "percent_of_heat_by_the_lowest_three_branches_in_100_nm_grains": 66, "lattice_thermal_diffusivity_mm2_per_s": 1.0, "isochoric_heat_capacity_MJ_per_m3_K": 2.29, "heat_carriers": {"median_free_path_nm": 9.5, "median_speed_km_per_s": 2.8, "median_lifetime_ps": 3.2, "percent_of_heat_capacity_that_carries_half_the_heat": 1.5}, "frequency_below_which_heat_is_carried_cm-1": {"50%": 63, "90%": 165}, "percent_of_heat_by_frequency_cm-1": {"0 to 25": 5, "25 to 50": 30, "50 to 75": 26, "75 to 100": 16, "100 to 125": 7, "125 to 150": 4, "150 to 175": 4, "175 to 200": 3, "200 to 225": 1, "225 to 250": 1, "over 250": 4}, "percent_of_heat_by_branch": {"1": 25, "2": 25, "3": 20, "4": 5, "5": 3, "6": 2, "7 to 78": 19}, "modes_that_carry_the_most_heat": [{"branch": 3, "at": "q = (0, 1/5, 0)", "equivalent_wavevectors": 2, "frequency_cm-1": 40, "speed_km_per_s": 4.9, "lifetime_ps": 7.7, "percent_of_heat": 2.2}, {"branch": 3, "at": "q = (1/9, 0, −1/5)", "equivalent_wavevectors": 2, "frequency_cm-1": 46, "speed_km_per_s": 5.3, "lifetime_ps": 6.5, "percent_of_heat": 2.1}, {"branch": 2, "at": "q = (1/9, 1/5, 0)", "equivalent_wavevectors": 4, "frequency_cm-1": 35, "speed_km_per_s": 3.1, "lifetime_ps": 10, "percent_of_heat": 2.0}, {"branch": 1, "at": "q = (0, 1/5, 0)", "equivalent_wavevectors": 2, "frequency_cm-1": 24, "speed_km_per_s": 2.8, "lifetime_ps": 20, "percent_of_heat": 1.9}, {"branch": 1, "at": "q = (1/9, 0, −1/5)", "equivalent_wavevectors": 2, "frequency_cm-1": 27, "speed_km_per_s": 3.0, "lifetime_ps": 19, "percent_of_heat": 1.9}, {"branch": 3, "at": "q = (1/9, 1/5, −1/5)", "equivalent_wavevectors": 4, "frequency_cm-1": 65, "speed_km_per_s": 5.2, "lifetime_ps": 3.6, "percent_of_heat": 1.9}, {"branch": 3, "at": "q = (1/9, 0, 0)", "equivalent_wavevectors": 2, "frequency_cm-1": 48, "speed_km_per_s": 5.4, "lifetime_ps": 5.5, "percent_of_heat": 1.9}, {"branch": 2, "at": "q = (0, 1/5, 0)", "equivalent_wavevectors": 2, "frequency_cm-1": 29, "speed_km_per_s": 3.5, "lifetime_ps": 12, "percent_of_heat": 1.8}], "heat_capacity_weighted_anharmonic_linewidth_percent_of_frequency": 3.4, "cubic_forces_at_classical_thermal_displacements_percent_of_harmonic": 14, "four_phonon_percent_of_heat_carrying_phonons_scattering": 21, "tunnelling_percent_of_conductivity": 18}, "ground_state": {"method": "r²SCAN+U", "program": "dft", "energy_above_hull_meV_per_atom": 2, "magnetic_order": "antiferromagnetic"}, "notes_on_the_results": {"notes": ["Those differ slightly, which adds to the error of any difference between the runs, and can by itself fail a check.", "The direction of the lowest principal value lies along b.", "The conductivity would be 27% higher without four-phonon scattering, and unchanged in the relaxation-time approximation.", "Our own correction for the longest sound waves, which phono3py's mesh samples poorly, gives 12% of the conductivity.", "The grains' walls are taken to scatter every phonon. The conductivity in grains includes 0.42 W/(m K) of tunnelling, which was calculated again with the walls' scattering added to the modes' widths. The values by axis within one grain include tunnelling.", "Tunnelling isn't calculated again for the mean values without four-phonon scattering and with one isotope of each element, but is held at 0.42 W/(m K).", "By the fitted force constants, the lowest optical mode at Γ is 75 cm⁻¹, with 60% of its kinetic energy on O (32% on O3 and 24% on O4), 25% on Fe and 13% on S; and the lowest mode of the waves that double the cell, at q = (1/2, 0, 0), is 46 cm⁻¹, moving the atoms mostly along c, with 61% of its kinetic energy on O (26% on O1 and 22% on O3), 22% on S and 10% on Fe. A mode can be low because its atoms are heavy, so these shares needn't show which atom is held most loosely.", "A separate calculation of its harmonic spectrum, by frozen waves, found no imaginary mode at its own wavevectors."]}, "run_times": {"this_property": ["Drawing of randomly displaced supercells: 2 s on 4 vCPUs (AMD EPYC).", "r²SCAN+U single point, 66 runs (spin-polarised): from 41 s (104 atoms, 4 k-points) to 10 min (130 atoms, 2×2×2 k-mesh) on 16 vCPUs, summing to 2.1 h.", "r²SCAN+U single point, 6 runs (spin-polarised): from 8.4 min (78 atoms, 6 k-points) to 35 min (130 atoms, 2 k-points) on 16 vCPUs, summing to 2.1 h.", "r²SCAN+U single point, 2 runs (130 atoms, 4 k-points, spin-polarised): 21 to 29 min each on 32 vCPUs.", "r²SCAN+U single point, with its SCF unconverged, 2 runs (130 atoms, 4 k-points, spin-polarised): 10 to 14 min each on 16 vCPUs (AMD EPYC).", "PBEsol+U single point, 3 runs (26 atoms, spin-polarised): from 14 s (36 k-points) to 28 s (144 k-points) on 16 vCPUs (AMD EPYC), summing to 60 s.", "PBEsol+U search for the lowest filling of the orbitals (26 atoms, 12 k-points, spin-polarised, light settings): 75 s on 4 vCPUs (AMD EPYC).", "PBEsol+U relaxation (26 atoms, 36 k-points, spin-polarised, 7 steps): 24 s on 16 vCPUs (AMD EPYC).", "PBEsol+U single point with band energies, 2 runs (26 atoms, 144 k-points, spin-polarised): 25 s (bands at 74 k-points) and 29 s (bands at 169 k-points) on 16 vCPUs (AMD EPYC).", "PBEsol+U DFPT permittivity and Born charges with their ground state (26 atoms, 36 k-points, further k-points of its own for the field's response, spin-polarised): 2.2 min on 16 vCPUs (AMD EPYC).", "phono3py and FourPhonon, phonon Boltzmann transport with three-phonon scattering and randomly sampled four-phonon processes, after a fit of force constants to given forces (26 atoms, 225 three-phonon q-points): 7.2 min on 16 vCPUs (AMD EPYC).", "Together these used 103 vCPU-hours."]}}